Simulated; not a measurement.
{"formula": "Ba3As14", "space_group": "P2_1/c", "property": "point defect", "of": {"defect": "Se on As's site", "site": ["As", "4e", 0.3899, 0.5595, 0.8238]}, "method": {"name": "HSE06 supercell at one k-point, with the atoms held where r²SCAN+rVV10 left them after a search in PBEsol, and corrected for its size", "program": "VASP 6.6.1, with our DFT code for the band gap and the permittivities, and pydefect 0.10.1 for the correction"}, "notes": ["Only the nearest neighbours are listed, so longer bonds may be left out.", "The remaining notes are on the crystal's structure and ground state.", "The gap in r²SCAN+rVV10 is typically 20 to 30% too narrow, by our tests."], "values": {"host_band_gap_eV": 1.76, "stable_charges": [1, 0, -1], "transition_levels": [{"charges": "+1/0", "above_valence_band_eV": 1.15, "below_conduction_band_eV": 0.61}, {"charges": "0/-1", "above_valence_band_eV": 1.39, "below_conduction_band_eV": 0.37}]}, "structure": {"cell": {"a": 6.866, "b": 13.671, "c": 12.18, "beta": 124.09}, "sites": [["Ba", "2a", 0, 0, 0], ["Ba", "4e", 0.1816, 0.1565, 0.3742], ["As", "4e", 0.0409, 0.1437, 0.639], ["As", "4e", 0.2587, 0.2213, 0.1322], ["As", "4e", 0.2932, 0.5031, 0.1855], ["As", "4e", 0.3155, 0.079, 0.8724], ["As", "4e", 0.3438, 0.7183, 0.7202], ["As", "4e", 0.3539, 0.686, 0.5265], ["As", "4e", 0.3899, 0.5595, 0.8238]], "relaxed_in": "r²SCAN+rVV10", "starting_structure": "a measured one from the Crystallography Open Database"}, "ground_state": {"method": "r²SCAN+rVV10", "program": "our DFT code", "energy_above_hull_meV_per_atom": 0, "magnetic_order": "none"}, "notes_on_the_results": {"notes": ["Charges from +1 to −1 were calculated, in a supercell of 68 atoms whose images lie 12.2 Å apart. There, at one mean-value k-point, away from Γ, VASP relaxed 14 defect structures with PBEsol, and then, with r²SCAN+rVV10, the best at each charge that the defect held. A relaxation stops, often at its first step in the second functional, once it is predicted to gain under 4 meV more in the first or 8 meV in the second, and that gain is counted. One that runs out of steps may have up to 50 meV left. The size correction (after Kumagai and Oba) uses a static permittivity of 13.7 to 18.0 by axis. Of three sites it is on the one that is lowest at a charge of +1, by 0.55 and 0.68 eV in PBEsol. Its other charges were started only there, and on another site its levels may differ. Of the seven sites that As has, only three were calculated.", "VASP then ran HSE06 on four of the defect's structures and on the perfect cell, with the atoms held. Those are the states that were stable in r²SCAN or might become so, and the hybrid hasn't tested any other charge. The valence-band top is the perfect cell's highest level, moved by r²SCAN's step from its k-point to the true top, and the gap of 1.8 eV is HSE06's by our DFT code.", "As the Fermi level rises through the gap, the defect's charge goes from +1 to 0, then −1. (+1/0) lies 1.15 eV above the valence-band top and 0.61 eV below the conduction-band bottom. (0/−1) lies 1.39 eV above the valence-band top and 0.37 eV below the conduction-band bottom.", "Counting from the valence-band top, the study from r²SCAN+rVV10's energies, in the same gap, has (+1/0) at 1.00 eV; (0/−1) at 1.32 eV.", "At a charge of +1, it has 2 As at 2.39 to 2.53 Å, where As had 2 As at 2.40 to 2.44 Å. At a charge of 0, with one unpaired electron and 48% of the atoms' spin on one As, it has 1 As at 2.37 Å, where As had 2 As at 2.40 to 2.44 Å (of which 1 As is now 3.23 Å away). At a charge of −1, it has 1 As at 2.50 Å, where As had 2 As at 2.40 to 2.44 Å (of which 1 As is now 3.35 Å away), and lies 0.3 Å off the site, and one As atom has moved 0.9 Å away from the defect's site."], "on_the_method": {"known_error": "Twenty donors' levels were 0.13 eV from measured ones on average, but the eight deeper than 0.1 eV were 0.3 off and the worst 1.2."}}, "run_times": {"this_property": ["Our DFT code, r²SCAN single point (34 atoms, 12 k-points): 34 s on 4 vCPUs (AMD EPYC).", "Our DFT code, r²SCAN single point (34 atoms, 54 k-points): 30 s on 16 vCPUs (AMD EPYC).", "Our DFT code, r²SCAN single point with band energies, 3 runs (34 atoms, 12 k-points): from 56 s (bands at 49 k-points) to 66 s (bands at 55 k-points) on 16 vCPUs (AMD EPYC), summing to 3.1 min.", "Our DFT code, HSE06 single point with band energies (34 atoms, 6 k-points, bands at 6 k-points): 6.6 min on 32 vCPUs (AMD EPYC).", "Our DFT code, r²SCAN single point with band energies (34 atoms, 24 k-points, bands at 4 k-points): 23 s on 16 vCPUs (AMD EPYC).", "Our DFT code, r²SCAN DFPT Γ-point phonons, permittivity and Born charges with their ground state (34 atoms, 36 k-points, 60-point k-mesh for the density and further k-points of its own for the field's response): 13 min on 16 vCPUs (AMD EPYC).", "pydefect, finite-size charge corrections, 29 runs: 2 to 5 s each on 4 vCPUs (AMD EPYC), summing to 74 s.", "Its runs, timed or not, include those on the perfect crystal, and the semilocal search for the defect's structures."]}}